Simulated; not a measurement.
{"formula": "La4SiO8", "space_group": "Pnma", "property": "point defect", "of": {"defect": "O vacancy", "site": ["O", "8d", 0.0043, 0.5148, 0.26]}, "method": {"name": "HSE06 supercell at one k-point, with the atoms held where r²SCAN left them after a search in PBEsol, and corrected for its size", "program": "VASP 6.6.1, with our DFT code for the band gap and the permittivities, and pydefect 0.10.1 for the correction", "known_error": "Seven anion vacancies' levels were 0.5 eV from measured ones on average."}, "notes": ["The remaining notes are on the crystal's structure and ground state.", "The gap in r²SCAN is typically 20 to 30% too narrow, by our tests."], "caution": "Some of these results are doubtful; see the notes after them.", "values": {"host_band_gap_eV": 5.7, "stable_charges": [2, 1, 0, -1, -2], "transition_levels": [{"charges": "+2/+1", "above_valence_band_eV": 3.92, "below_conduction_band_eV": 1.78}, {"charges": "+1/0", "above_valence_band_eV": 4.71, "below_conduction_band_eV": 0.99}, {"charges": "0/-1", "above_valence_band_eV": 5.05, "below_conduction_band_eV": 0.65}, {"charges": "-1/-2", "above_valence_band_eV": 5.53, "below_conduction_band_eV": 0.17}]}, "structure": {"cell": {"a": 18.127, "b": 7.642, "c": 5.795}, "sites": [["La", "4c", 0.0095, 0.25, 0.0124], ["La", "4c", 0.2185, 0.25, 0.0275], ["La", "8d", 0.1053, 0.0085, 0.514], ["Si", "4c", 0.3082, 0.25, 0.4927], ["O", "4c", 0.1166, 0.25, 0.2592], ["O", "4c", 0.1246, 0.25, 0.7688], ["O", "4c", 0.3386, 0.25, 0.7605], ["O", "4c", 0.3764, 0.25, 0.3014], ["O", "8d", 0.0043, 0.5148, 0.26], ["O", "8d", 0.2409, 0.5747, 0.9328]], "relaxed_in": "r²SCAN", "starting_structure": "a guess, made by putting other elements into another crystal's structure, and relaxing or resizing it with learned potentials"}, "ground_state": {"method": "r²SCAN", "program": "our DFT code", "energy_above_hull_meV_per_atom": 0, "magnetic_order": "none"}, "notes_on_the_results": {"notes": ["Charges from +2 to −2 were calculated, in a supercell of 104 atoms whose images lie 9.6 Å apart. There, at one mean-value k-point, away from Γ, VASP relaxed 14 defect structures with PBEsol, and then, with r²SCAN, the best at each charge that the defect held. A relaxation stops, often at its first step in the second functional, once it is predicted to gain under 4 meV more in the first or 8 meV in the second, and that gain is counted. One that runs out of steps may have up to 50 meV left. The size correction (after Kumagai and Oba) uses a static permittivity of 15.2 to 19.7 by axis. Of three sites it is on the one that is lowest at a charge of +2, by 1.01 and 2.14 eV in PBEsol. Its other charges were started only there, and on another site its levels may differ. Of the six sites that O has, only three were calculated.", "VASP then ran HSE06 on five of the defect's structures and on the perfect cell, with the atoms held. Those are the states that were stable in r²SCAN or might become so, and the hybrid hasn't tested any other charge. The valence-band top is the perfect cell's highest level, moved by r²SCAN's step from its k-point to the true top, and the gap of 5.7 eV is HSE06's by our DFT code.", "As the Fermi level rises through the gap, the defect's charge goes from +2 to +1, then 0, then −1, then −2. (+2/+1) lies 3.92 eV above the valence-band top and 1.78 eV below the conduction-band bottom. (+1/0) lies 4.71 eV above the valence-band top and 0.99 eV below the conduction-band bottom. (0/−1) lies 5.05 eV above the valence-band top and 0.65 eV below the conduction-band bottom. (−1/−2) lies 5.53 eV above the valence-band top and 0.17 eV below the conduction-band bottom.", "Counting from the valence-band top, the study from r²SCAN's energies, in the same gap, has (+2/+1) at 3.81 eV; (+1/0) at 4.68 eV; (0/−1) at 4.86 eV; (−1/−2) at 5.41 eV.", "At a charge of +2, its 4 nearest La (at first 2.36 to 2.48 Å away) move by 0.2 to 0.4 Å outwards, and its 2 nearest O (at first 2.80 to 2.87 Å away) move about 0.3 Å inwards. At a charge of +1, with one unpaired electron and 82% of the atoms' spin on four La, its 4 nearest La (at first 2.36 to 2.48 Å away) move about 0.15 Å outwards, and its 2 nearest O (at first 2.80 to 2.87 Å away) move about 0.15 Å inwards. At a charge of 0, its 4 nearest La (at first 2.36 to 2.48 Å away) move about 0.05 Å outwards, and its 2 nearest O (at first 2.80 to 2.87 Å away) move about 0.05 Å inwards. At a charge of −1, with one unpaired electron and 48% of the atoms' spin on three La, its 4 nearest La (at first 2.36 to 2.48 Å away) move by under 0.05 Å on average, and its 2 nearest O (at first 2.80 to 2.87 Å away) move about 0.05 Å outwards. At a charge of −2, its 4 nearest La (at first 2.36 to 2.48 Å away) move by under 0.05 Å on average, and its 2 nearest O (at first 2.80 to 2.87 Å away) move by under 0.05 Å on average.", "Much of the conduction-band bottom lies on La, whose 4f levels r²SCAN misplaces, so the defect's levels are less sure than usual. That near the conduction-band bottom, and at so high a charge, (−1/−2) may not lie in the gap at all, given the error of the correction for the cell's size.", "In r²SCAN another spin lay about as low at a charge of 0 and −1. The hybrid wasn't run with that spin, so such a charge may be more stable than it seems here.", "HSE06 often makes so wide a gap too narrow, by a few tenths of an eV or, in the widest, by over 2 eV, so levels may lie further from one edge or both than is given, and one just inside the true gap may be missed."]}, "run_times": {"this_property": ["Our DFT code, r²SCAN single point (52 atoms, 12 k-points): 14 s on 4 vCPUs (AMD EPYC).", "Our DFT code, HSE06 single point with band energies (52 atoms, 8 k-points, bands at 2 k-points): 5.4 min on 32 vCPUs (AMD EPYC).", "Our DFT code, r²SCAN single point with band energies (52 atoms, 30 k-points, bands at 4 k-points): 11 s on 16 vCPUs (AMD EPYC).", "Our DFT code, r²SCAN DFPT Γ-point phonons, permittivity and Born charges with their ground state (52 atoms, 12 k-points, further k-points of its own for the field's response): 3.9 min on 16 vCPUs (Intel Xeon).", "pydefect, finite-size charge corrections, 20 runs: 2 to 4 s each on 4 vCPUs, summing to 46 s.", "Its runs, timed or not, include those on the perfect crystal, and the semilocal search for the defect's structures."]}}